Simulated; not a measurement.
{"step": "cyclo[C(CHCH2)CHCHCHCH]* → cyclo[C(CHCH2)CCHCHCH]* + H*", "face": "IrSi(011)", "about": "Part of a network of reactions for the thermal atomic layer deposition of IrSi on itself. The slab was cut from the crystal at rev-vdW-DF2's lattice (a = 5.556, b = 3.295, c = 6.265 Å), and is 7.4 Å thick, with its lowest 50% of atoms held and Si outermost. In rev-vdW-DF2 it had the lowest surface energy, by only 1 to 3%, of 38 endings of 9 low-index faces that aren't polar, each in its smallest cell, at chemical potentials midway between those of the film's equilibria with its two neighbouring solids. In rev-vdW-DF2's tests of this slab with Cl, CO and an adatom, a finer k-mesh than the energies' moved an energy of adsorption by up to 0.03 eV (1.6%), and more held layers by 0.07 eV (4.1%), where the percentages are of those energies' mean size.", "method": "Plane-wave PAW DFT in our DFT code. rev-vdW-DF2 made the structures and vibrations, from starts that learned potentials proposed, and r²SCAN+rVV10, optB88-vdW and RPBE are single points on those structures. optB88-vdW is close kin to rev-vdW-DF2, so their agreement shows little, and RPBE has no dispersion, so it binds large fragments too weakly. A star marks what is adsorbed. Each fragment is alone in its cell on a clean face, where a film that grows is crowded and rough. Energies are electronic, with no zero-point energy unless they say so. The slab is Ir48Si48, with its lowest 48 atoms held, in a cell of 1.57 nm² by 25 Å, with a dipole correction. Its k-mesh is 2×2 shifted for structures and 2×2 shifted for energies, which are extrapolated from a Gaussian smearing of 0.2 eV. Each energy had a search for lower electronic states. rev-vdW-DF2's also tested for a magnet, and the other methods have spin only where it found one. Wavenumbers are with the slab held still, so by the reduced mass the stretch of a bond to one of its atoms is too low, by up to about half where that atom is much the lighter. Reactants and products are each at their lowest found, and apart, from runs that aren't among those timed here. Atoms count as bonded within 1.22 times the sum of their covalent radii plus 0.1 Å, and hollows of different stacking aren't told apart.", "search": "The learned potential PET-MAD began 18 scans and 40 guesses with the bonds half made, and refined the lowest, which it also tried at 24 other places. Another learned potential climbed from 32 copies of the lowest tops. DFT tried 4 of the lowest paths, and a lower one may exist. Moves between sites and conformers are taken to be faster than the step. One calculator jumped between all these structures, which is the likely cause of any warning on its trajectory's energy.", "known_errors": ["Against 15 barriers of small molecules on Ru, Rh, Ir and NiAl, derived from measurements (three are those of functionals that match molecular beams, one of them RPBE), the mean absolute error was 0.41 eV (46% of the mean size) in rev-vdW-DF2, 0.50 (55%) in r²SCAN+rVV10, 0.35 (39%) in optB88-vdW and 0.16 (18%) in RPBE. On average rev-vdW-DF2 put the 7 from the gas 0.56 eV (77%) too low, the 5 splittings on the surface 0.29 eV (31%) too low and the 3 recombinations 0.28 eV (22%) too high. In rev-vdW-DF2, 29 differences between them of over 0.2 eV (0.87 on average) were 58% off, and 86% had the right sign. So rev-vdW-DF2 missed our pass mark (0.2 eV and 25%, with differences under 50% off and 85% right in sign). RPBE met it. Trends between faces are barely tested. No measured case had a halogen, a precursor or a large ligand, or was on Mo or a silicide.", "A random 162 steps were searched again on PET-MAD alone, about three times as hard and from another seed. In rev-vdW-DF2 its top was over 0.1 eV lower (about 14% of a typical barrier) in 24, and that much higher in 11. Only 10 of the lower ones were converged saddles that lead to the products, and those were at most 0.5 eV lower.", "As a test of the program alone, VASP made r²SCAN+rVV10 single points on the same structures for 1099 steps of smaller fragments without spin. Its barriers differed from our DFT code's by a mean 0.004 eV (0.6% of their mean size), and by at most 0.03."], "outcome": "The top is a saddle that was converged on DFT's forces, with a negative curvature along its mode. DFT relaxations from its two sides gave the structures before and after it. Those could stop at 0.05 eV/Å, so either may be a shelf and no true minimum.", "top_above_the_reactants_eV": {"rev-vdW-DF2": 1.19, "r²SCAN+rVV10": 1.31, "optB88-vdW": 1.14, "RPBE": 1.03, "range": "0.28 eV, 24% of their mean size (0.17 eV without RPBE)"}, "reaction_energy_eV": {"rev-vdW-DF2": 0.02, "r²SCAN+rVV10": -0.15, "optB88-vdW": 0.18, "RPBE": 0.15, "range": "0.33 eV, 264% of their mean size (0.33 eV without RPBE)", "signs": "differ"}, "rates": {"about": "By transition-state theory, at kT/h over the highest in free energy of the top and the two sides, with no tunnelling, diffusion or count of equivalent paths. Where two fragments meet, a constant is per site, and is to be multiplied by both coverages. The adsorbate's atoms vibrate harmonically on a rigid slab, with imaginary modes and those under 50 cm⁻¹ raised to that, which understates the entropy of what is loosely bound.", "°C": [200, 300, 400], "forward": {"rev-vdW-DF2_zero_point_change_to_the_top_eV": -0.15, "rev-vdW-DF2_prefactor_over_the_top_at_300_°C_per_s": "1.8e+13", "log10_rate_constant_per_s": {"rev-vdW-DF2": [2.1, 4.1, 5.5], "r²SCAN+rVV10": [0.8, 3.0, 4.6], "optB88-vdW": [2.7, 4.6, 5.9], "RPBE": [3.8, 5.5, 6.8], "range": [3.0, 2.5, 2.2], "range_without_RPBE": [1.9, 1.6, 1.3]}}, "backward": {"rev-vdW-DF2_zero_point_change_to_the_top_eV": -0.04, "rev-vdW-DF2_prefactor_over_the_top_at_300_°C_per_s": "2.5e+13", "log10_rate_constant_per_s": {"rev-vdW-DF2": [1.3, 3.5, 5.0], "r²SCAN+rVV10": [-1.8, 0.9, 2.8], "optB88-vdW": [3.6, 5.4, 6.6], "RPBE": [4.4, 6.0, 7.2], "range": [6.2, 5.1, 4.4], "range_without_RPBE": [5.4, 4.5, 3.8]}}}, "in_rev-vdW-DF2": {"apart": {"cyclo[C(CHCH2)CHCHCHCH]*": "C to 1 Si (×2); C to 1 Ir (×2)", "cyclo[C(CHCH2)CCHCHCH]*": "C to 1 Ir (×2); C to 1 Si; C to 1 Ir and 1 Si", "H*": "H to 1 Ir"}, "along_the_path": {"before": {"eV_against_the_top_on_the_structures_mesh": -1.04, "parting_C13–H14_Å": 1.1, "bonded": "C to 1 Si (×2); C to 1 Ir (×2)"}, "top": {"eV_against_the_top_on_the_structures_mesh": 0.0, "parting_C13–H14_Å": 1.64, "bonded": "C to 1 Si; C to 1 Ir; C to 1 Ir and 1 Si; H to 1 Si"}, "after": {"eV_against_the_top_on_the_structures_mesh": -0.48, "parting_C13–H14_Å": 2.77, "bonded": "C to 1 Si; C to 1 Ir; C to 2 Ir; H to 1 Si"}}, "at_the_top": {"bonds_to_the_slab_Å": {"C1–Si(s)": [1.93], "C11–Ir(s)": [2.19], "C13–Ir(s)": [2.07], "C13–Si(s)": [2.43], "H14–Si(s)": [1.6]}, "own_bonds_Å": {"C1–C4": 1.47, "C4–C6": 1.37, "C6–C7": 1.45, "C7–C9": 1.36, "C9–C11": 1.47, "C6–C13": 1.49, "C11–C13": 1.48}, "bader_charge_e": -1.14, "bader_charges_e": {"C1": -0.59, "C4": -0.01, "C6": -0.01, "C7": -0.03, "C9": -0.04, "C11": -0.12, "C13": -0.17}, "work_function_eV": {"clean": 4.95, "with_it": 4.48}, "d_band_centre_of_the_bonded_atoms_when_clean_eV": -2.11, "largest_move_of_a_slab_atom_Å": 0.27, "wavenumbers_cm-1": "848i 78 102 136 201 221 269 342 373 480 512 591 630 668 717 745 771 795 830 876 898 915 1014 1025 1042 1076 1098 1115 1183 1255 1309 1341 1394 1498 1562 1645 2916 2959 3016 3043 3100 3119", "structure_Å": "C1 0.00 0.00 2.08; H2 -0.05 -1.09 2.22; H3 0.98 0.35 2.43; C4 -1.13 0.69 2.72; H5 -0.91 1.41 3.51; C6 -2.44 0.48 2.42; C7 -3.56 1.02 3.18; H8 -3.42 1.64 4.06; C9 -4.74 0.62 2.65; H10 -5.73 0.84 3.04; C11 -4.50 -0.19 1.45; H12 -5.07 -1.13 1.34; C13 -3.03 -0.28 1.29; H14 -2.75 -1.84 1.69; Si(s) -0.13 0.20 0.16; Ir(s) -5.08 0.94 -0.34; Ir(s) -2.46 -0.10 -0.69; Si(s) -2.65 -2.41 0.19"}}, "run_times": ["a search for a fragment's poses with the learned potential PET-MAD (110 atoms): 850 s on 16 vCPUs (Intel Xeon).", "a search for a step's saddles with the learned potential PET-MAD (110 atoms): 719 s on 16 vCPUs (Intel Xeon).", "rev-vdW-DF2 search for a saddle and its ends in our DFT code, with the learned potential PET-MAD choosing the steps, 2 runs (110 atoms): 464 to 1,120 s each on 16 vCPUs (AMD EPYC).", "rev-vdW-DF2 relaxation of a slab in our DFT code (96 atoms): 55 s on 16 vCPUs (AMD EPYC).", "rev-vdW-DF2 single point on a slab in our DFT code, with a search for lower electronic states, 3 runs (96 to 110 atoms): 29 to 275 s each on 16 vCPUs (AMD EPYC).", "r²SCAN+rVV10 single point on a slab in our DFT code, with a search for lower electronic states, 2 runs (96 to 110 atoms): 116 to 151 s each on 16 vCPUs (AMD EPYC).", "optB88-vdW single point on a slab in our DFT code, with a search for lower electronic states, 2 runs (96 to 110 atoms): 31 to 59 s each on 16 vCPUs (AMD EPYC, Intel Xeon).", "RPBE single point on a slab in our DFT code, with a search for lower electronic states, 2 runs (96 to 110 atoms): 21 to 62 s each on 16 vCPUs (AMD EPYC, Intel Xeon).", "searches for saddles and their ends with a learned potential, and not DFT (110 atoms): 10 s on one shared H100.", "rev-vdW-DF2 force constants of an adsorbate by finite differences in our DFT code, 3 runs (110 atoms): 611 to 1,096 s each on 16 vCPUs (AMD EPYC, Intel Xeon)."]}